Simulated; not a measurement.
{"formula": "AlPO4", "space_group": "I-4", "property": "infrared spectrum", "method": {"name": "r²SCAN, from the harmonic vibrations at Γ and the Born charges", "program": "dft", "known_error": "In our tests of r²SCAN on 200 measured infrared and Raman lines of 41 crystals, half of the frequencies were within 1.6% and nine in ten within 7%, soft ones worst, but no intensity was compared with a measurement."}, "notes": ["By symmetry, the optical modes are 3A, seen in Raman spectra alone; and 4B + 4E, seen in both Raman and infrared spectra.", "Only a few kinds of bond are examined in naming a mode's motion, so it may also stretch others.", "The lines are at their harmonic, transverse frequencies. Stability away from Γ wasn't calculated. Intensities are areas, averaged over directions and for a mole of the formula as it's written. A relative one has the largest as 100, and is null where symmetry forbids the line. Brackets give the direction of the field that is absorbed. Only the main shares of the kinetic energy are given.", "The remaining notes are on the crystal's structure and ground state.", "A real form can lie above another if it is made at high pressure or temperature. DFT can also misrank two forms, as r²SCAN puts rutile above anatase, and hcp Co above bcc.", "The gap in r²SCAN is typically 20 to 30% too narrow, by our tests."], "caution": "The crystal's structure or ground state is in some doubt; see the notes after the results.", "values": {"infrared_active_lines": 8, "strongest_line_cm-1": 1113, "its_intensity_km_per_mol": 2071, "total_intensity_km_per_mol": 4434, "highest_polar_longitudinal_frequency_cm-1": 1240, "lines": [{"frequency_cm-1": 127, "symmetry": "E (⊥ c)", "relative_intensity": 0, "raman_active": true, "kinetic_energy": "O 98%", "motion": "turns PO₄ groups"}, {"frequency_cm-1": 305, "symmetry": "A", "relative_intensity": null, "raman_active": true, "kinetic_energy": "O 100%", "motion": "turns PO₄ groups"}, {"frequency_cm-1": 391, "symmetry": "A", "relative_intensity": null, "raman_active": true, "kinetic_energy": "O 100%", "motion": "bends PO₄ groups"}, {"frequency_cm-1": 399, "symmetry": "B (∥ c)", "relative_intensity": 10, "raman_active": true, "kinetic_energy": "O 67%, Al 33%", "motion": "bends PO₄ groups"}, {"frequency_cm-1": 454, "symmetry": "E (⊥ c)", "relative_intensity": 28, "raman_active": true, "kinetic_energy": "O 49%, Al 40%"}, {"frequency_cm-1": 477, "symmetry": "B (∥ c)", "relative_intensity": 9, "raman_active": true, "kinetic_energy": "O 85%", "motion": "bends PO₄ groups"}, {"frequency_cm-1": 700, "symmetry": "B (∥ c)", "relative_intensity": 0, "raman_active": true, "kinetic_energy": "Al 38%, P 34%, O 27%", "motion": "stretches Al–O"}, {"frequency_cm-1": 722, "symmetry": "E (⊥ c)", "relative_intensity": 13, "raman_active": true, "kinetic_energy": "Al 35%, P 33%, O 32%", "motion": "stretches Al–O"}, {"frequency_cm-1": 1104, "symmetry": "B (∥ c)", "relative_intensity": 53, "raman_active": true, "kinetic_energy": "O 69%, P 30%", "motion": "stretches P–O antisymmetrically"}, {"frequency_cm-1": 1113, "symmetry": "E (⊥ c)", "relative_intensity": 100, "raman_active": true, "kinetic_energy": "O 69%, P 30%", "motion": "stretches P–O antisymmetrically"}, {"frequency_cm-1": 1117, "symmetry": "A", "relative_intensity": null, "raman_active": true, "kinetic_energy": "O 100%", "motion": "stretches P–O symmetrically"}]}, "structure": {"cell": {"a": 5.003, "c": 7.388}, "sites": [["Al", "2a", 0, 0, 0], ["P", "2c", 0, 0.5, 0.25], ["O", "8g", 0.0995, 0.2696, 0.1323]], "relaxed_in": "r²SCAN", "starting_structure": "a calculated one from the Materials Project"}, "ground_state": {"method": "r²SCAN", "program": "dft", "energy_above_hull_meV_per_atom": 7, "magnetic_order": "none"}, "notes_on_the_results": {"notes": ["The Born charges, as means over directions and each element's atoms, are 2.85 for Al, 3.54 for P and −1.60 for O. A line's dipole needn't follow from the mean Born charges, since their principal values run from −2.76 to −0.99 for O.", "The remaining notes are on the crystal's structure and ground state.", "The crystal lies 7 meV per atom above another structure of this formula, a measured one (COD 9010367) in space group P3_121."]}, "run_times": {"this_property": ["r²SCAN DFPT Γ-point phonons, permittivity and Born charges with their ground state (6 atoms, 5×5×5 k-mesh, further k-points of its own for the field's response): 17 s on 16 vCPUs (Intel Xeon)."]}}